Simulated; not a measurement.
{"formula": "Sc2CuAuC", "space_group": "P4/mmm", "property": "electric field gradients and quadrupole couplings", "method": {"name": "r²SCAN", "program": "dft", "known_error": "These runs use's own PAW data, which differ from the ground state's."}, "notes": ["The gradients are for atoms at rest. Vzz is the tensor's principal value of largest size. A coupling is the size of eQVzz/h, for the isotope's tabulated quadrupole moment Q (Stone, IAEA, INDC(NDS)-0833, 2021).", "Spin–orbit coupling is left out, which can move the gradients at and beside Au. In our tests it moved some heavy elements' by next to nothing, and Bi's in Bi₂Se₃ by over half."], "caution": "Some of these results are doubtful; see the notes after them.", "values": {"sites": {"Sc": {"Vzz_1e21_V_per_m2": -10.1, "asymmetry": 0.02, "isotope": "45Sc", "quadrupole_coupling_size_MHz": 53.7, "highest_NQR_line_MHz": 11.5}, "Cu": {"Vzz_1e21_V_per_m2": -8.23, "asymmetry": 0.0, "isotope": "63Cu", "quadrupole_coupling_size_MHz": 43.8, "highest_NQR_line_MHz": 21.9}, "Au": {"Vzz_1e21_V_per_m2": -8.09, "asymmetry": 0.0, "Vzz_axis": "along c", "isotope": "197Au", "quadrupole_coupling_size_MHz": 107, "highest_NQR_line_MHz": 53.5}, "C": {"Vzz_1e21_V_per_m2": 1.31, "asymmetry": 0.0}}}, "structure": {"cell": {"a": 4.531, "c": 3.819}, "sites": [["Sc", "2e", 0, 0.5, 0.5], ["Cu", "1a", 0, 0, 0], ["Au", "1c", 0.5, 0.5, 0], ["C", "1b", 0, 0, 0.5]], "relaxed_in": "r²SCAN", "starting_structure": "a calculated one from the Alexandria database"}, "ground_state": {"method": "r²SCAN", "program": "dft", "energy_above_hull_meV_per_atom": 82, "magnetic_order": "none"}, "notes_on_the_results": {"notes": ["By Löwdin's projections in the DFT code, Au's d orbitals hold 9.64 electrons, and dxy + dx²−y² − (dxz + dyz)/2 − dz² is +0.05, with z along the axis of Vzz. These counts move charge from anions to cations, so they compare only between sites with like neighbours, and to about 0.03 electron. A positive imbalance makes Vzz more positive, but uneven p orbitals, which aren't counted, often outweigh it.", "The gradient at Au is less sure than the known error says. Those of linear gold(I) were 11 to 38% too small, and those of square-planar gold(III) up to 1.9 mm/s off, most of all where the measured one is near zero.", "At Sc, Cu and C, a coarser mesh of k-points may change the gradient by up to a quarter, or by 0.04 × 10²¹ V/m² where it is small."]}, "run_times": {"this_property": ["r²SCAN single point with electric field gradients (5 atoms, 4,860 k-points): 48 s on 4 vCPUs (Intel Xeon).", "r²SCAN single point with electric field gradients on a coarser k-mesh as a check (5 atoms, 2,420 k-points): 28 s on 4 vCPUs (Intel Xeon).", "r²SCAN single point (5 atoms, 1,134 k-points): 20 s on 4 vCPUs (Intel Xeon).", "Together these used 6.4 vCPU-minutes."]}}